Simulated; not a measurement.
{"formula": "Ba3Tb2O5Cl2", "space_group": "I4/mmm", "property": "orbital make-up of the electronic states", "method": {"name": "r²SCAN, with Löwdin's projections of the states", "program": "our DFT code", "known_error": "In our tests on 61 crystals, our DFT code and VASP agreed within 0.05 eV on a centre and 1 point on a share nine times in ten, but another choice of orbitals often changes a share by 10 to 60% of itself, and typically moves a centre by 0.1 eV, or by 0.3 for an early metal's d and 0.7 for a metal's p."}, "notes": ["Our DFT code projects the states on free atoms' orbitals, made orthogonal by Löwdin's method, and our own script averages over energy, so counts and shares are approximate.", "A shell's centre is the mean energy of the middle 80% of its filled states, over all its element's atoms, and its marks are the means around their 10% and 90% points. Its count includes its share of the bonds, so a formally empty shell has one too.", "What a shell has below the lowest energy that is counted, as in the 2s bands of N, O and F, is left out, so its count can be short.", "Energies are from the valence-band top, and states are counted down to −12 eV, or −17 for Ba 5p. A shell may have gaps between its marks, so its centre is a mean and needn't be a level. Weight in a distant band can pull a mark far out, and the centre too.", "The shares of the highest filled and the lowest empty state are means over any states that are degenerate with them. Those within 0.3 eV can differ, since a flatter band nearby can outweigh that state.", "The rest of the states lies in shells that aren't named, such as most elements' outer s, or in no orbital, as between the atoms. Most metals' empty p shells aren't projected on, so their neighbours' counts and shares take in part of that weight.", "The empty d shell of Ba is projected on for the shares, and not for the counts.", "The d shells of Ba and Tb are wide enough to take in part of the neighbours' states, so their weight in the filled states can be too high.", "These states are calculated without spin–orbit coupling, which would split Ba 5p.", "The remaining notes are on the crystal's structure and ground state.", "Tb is calculated as trivalent, with its 4f electrons held in the core, so their moment and levels are left out. Its PAW file is pslibrary's, regenerated with an added f projector that was set by agreement with VASP.", "Tb's filled 4f level can really lie above the anions' bands, and narrow the gap greatly.", "The gap in r²SCAN is usually too narrow, unless a real 4f level lies inside it."], "values": {"filled_shells": {"Ba 5p": {"electrons_per_atom": 5.9, "centre_eV": -11.38, "lower_mark_eV": -12.2, "upper_mark_eV": -10.8}, "Tb 5d": {"electrons_per_atom": 1.4, "centre_eV": -1.95, "lower_mark_eV": -3.0, "upper_mark_eV": -1.1}, "O 2p": {"electrons_per_atom": 5.1, "centre_eV": -1.27, "lower_mark_eV": -2.3, "upper_mark_eV": -0.4}, "Cl 3p": {"electrons_per_atom": 5.7, "centre_eV": -2.76, "lower_mark_eV": -3.3, "upper_mark_eV": -1.9}}, "shares_within_0.3_eV_of_the_valence_band_top_percent": {"O 2p": 90, "Tb 5d": 3, "Ba 5d": 2, "Cl 3p": 2, "the rest": 4}, "shares_within_0.3_eV_of_the_conduction_band_bottom_percent": {"Ba 5d": 90, "O 2p": 2, "Tb 5d": 1, "the rest": 7}, "shares_of_the_highest_filled_state_percent": {"O 2p": 93, "Tb 5d": 2, "Cl 3p": 1, "the rest": 4}, "shares_of_the_lowest_empty_state_percent": {"Ba 5d": 91, "Tb 5d": 1, "O 2p": 1, "the rest": 7}}, "structure": {"cell": {"a": 4.444, "c": 24.975}, "sites": [["Ba", "2a", 0, 0, 0], ["Ba", "4e", 0, 0, 0.162], ["Tb", "4e", 0, 0, 0.4141], ["O", "2b", 0, 0, 0.5], ["O", "8g", 0, 0.5, 0.0975], ["Cl", "4e", 0, 0, 0.2944]], "relaxed_in": "r²SCAN", "starting_structure": "a calculated one from the Open Quantum Materials Database"}, "ground_state": {"method": "r²SCAN", "program": "our DFT code", "energy_above_hull_meV_per_atom": 6, "magnetic_order_without_4f_moments": "none"}, "notes_on_the_results": {"notes": ["The highest energy at which Ba 5p holds most of the states is −10.77 eV, and the next band begins 7.25 eV above that."]}, "run_times": {"this_property": ["Our DFT code, r²SCAN single point with density of states, 2 runs (12 atoms, 6×6×6 k-mesh, 13×13×13 k-mesh for the density of states): 20 to 21 s each on 16 vCPUs (AMD EPYC).", "Of these, the runs added for the analysis of the shells (methods run: r²SCAN) used 5.6 vCPU-minutes.", "Of these, the runs added for the analysis of the band edges (methods run: r²SCAN) used 5.3 vCPU-minutes.", "A calculation may also rest on runs that weren't added for it."]}}